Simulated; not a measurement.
{"formula": "AgCu(SeO4)2", "space_group": "P-1", "property": "lattice thermal conductivity", "of": {"temperature_K": 600}, "method": {"name": "the phonons' Boltzmann equation with three-phonon, four-phonon and isotope scattering but none by spins, and wave-like tunnelling between branches, on forces from r²SCAN", "program": "The DFT code, phono3py 4.13 and FourPhonon 1.3, with our own scripts for the force constants", "known_error": "In our tests near 300 K, some in PBEsol, crystals that were too anharmonic for this method or had imaginary modes came out at 0.3 to 4 times the measured value."}, "notes": ["Ag and Cu are ordered here on sites with like surroundings, over which a real sample may mix them at random. The conductivity is the ordered model's. Scattering by disorder is left out, so the disordered alloy's may be several times lower, above all where it mixes unlike masses.", "An element's sites are numbered in the order in which the structure lists them.", "Wavevectors q are in the reciprocal axes of the conventional cell.", "The remaining notes are on the crystal's structure and ground state.", "r²SCAN binds monovalent Cu in oxides too weakly against divalent Cu and the metal, by about 0.1 eV for each Cu atom in our test against measurement. So it makes Cu₂O unstable against CuO and Cu, though the real one is stable.", "r²SCAN can choose the wrong magnetic order, or give one to a crystal that really has none."], "caution": "Some of these results are doubtful; see the notes after them.", "values": {"conductivity_W_per_m_K": null}, "structure": {"cell": {"a": 4.882, "b": 4.968, "c": 7.084, "alpha": 94.58, "beta": 93.3, "gamma": 110.44}, "sites": [["Ag", "1a", 0, 0, 0], ["Cu", "1b", 0, 0, 0.5], ["Se", "2i", 0.3517, 0.6461, 0.2689], ["O", "2i", 0.2145, 0.2861, 0.2556], ["O", "2i", 0.2388, 0.7664, 0.4607], ["O", "2i", 0.2675, 0.748, 0.0651], ["O", "2i", 0.2848, 0.252, 0.706]], "relaxed_in": "r²SCAN", "starting_structure": "a calculated one, made by putting other elements into a structure from the Materials Project or the Crystallography Open Database and relaxing it with the learned potential PET-OMat"}, "ground_state": {"method": "r²SCAN", "program": "dft", "energy_above_hull_meV_per_atom": 12, "magnetic_order": "antiferromagnetic"}, "notes_on_the_results": {"notes": ["Those differ slightly, which adds to the error of any difference between the runs, and can by itself fail a check.", "The conductivity isn't settled, since at 600 K the calculated widths of its phonons are on average 8.1% of their frequencies, and we trust this perturbation theory only up to 8%. Without four-phonon scattering, whose calculated rates are unsure once they are so high, the mean width would be 5.1%. The fitted force constants give no imaginary phonon.", "The solution itself came to 1.53 W/(m K), as a mean over directions. That and the figures below may be far off, and count as no values. In our tests, crystals that were too anharmonic mostly came out at 0.4 to 0.9 times their measured conductivities, but CuI at 4 times. The force constants were fitted to the forces in 34 randomly displaced supercells, with Born charges found by perturbation theory with PBEsol+U, on the crystal as relaxed in that, with a U of 5 eV on Ag and 7 eV on Cu.", "By direction, the solution came to 1.61 W/(m K) along a, 1.42 along b and 1.31 along c, and its principal values are 0.87, 1.41 and 2.31. The lowest lies 34° from c.", "The forces are those of the antiferromagnetic state that was calculated, at 0 K. Its spins then have less symmetry than the crystal, so the fit averages the force constants over their domains, and misses the harmonic forces by 0.8%. Heat that the spins carry is left out, and so is their scattering of phonons. That scattering would lower the lattice's part, above all where the spins are disordered. In our test at 300 K, MnF₂, MnO and MnTe, and NiO and Fe₂O₃ with a U, came out at 0.7 to 1.4 times their measured conductivities, but Cr₂O₃ at 3.4 times.", "The heat capacity is 2.84 MJ/(m³ K). In displacements as large as classical thermal motion's, the cubic forces are 24% of the harmonic ones. The strongest bonds set that figure, which says little of a loosely held atom. Over all the modes, most of which carry little heat, the phonons' widths are on average 8.1% of their frequencies, and would be 5.1% without four-phonon scattering. Four-phonon collisions make 30% of the scattering of those that carry the heat.", "Half of the heat is carried by phonons below 50 cm⁻¹, and nine tenths below 193, in a spectrum that reaches 894 and whose widest gap runs from 504 to 746. Half is carried by free paths of over 6.4 nm, in modes that hold 0.90% of the heat capacity. Half is carried by phonons that are faster than 2.3 km/s, and half by those that live longer than 2.7 ps. These medians follow whichever modes still carry the heat, so more scattering can raise them. Those figures are of the mean over directions. In the worst one, half of the heat is carried by modes that hold 0.85% of the heat capacity, and the carriers' velocities have a median component that way of 1.2 km/s, and their lifetimes a median of 2.1 ps. In the best, those are 0.49%, 2.1 km/s and 2.9 ps.", "By frequency, in steps of 50 cm⁻¹ from zero, the shares of the heat are 50, 27, 9, 5, 3, 1 and 2%, with 4% above 350. By branch, counted from the lowest at each wavevector, the first 6 carry 19, 27, 25, 3, 3 and 2%, and the other 30 together 21%.", "These are the 8 modes with the largest shares of the heat on this mesh of 693 wavevectors, each with its number of equivalent wavevectors, its frequency, speed and lifetime, and their joint share: branch 3 at q = (0, 0, 1/7), ×2, 27 cm⁻¹, 4.9 km/s, 14 ps, 4.4%; branch 3 at q = (1/11, 0, 0), ×2, 34 cm⁻¹, 5.3 km/s, 10 ps, 3.5%; branch 3 at q = (1/11, −1/9, 0), ×2, 33 cm⁻¹, 4.1 km/s, 10 ps, 2.5%; branch 2 at q = (1/11, −1/9, 0), ×2, 25 cm⁻¹, 3.3 km/s, 16 ps, 2.4%; branch 3 at q = (0, 1/9, 0), ×2, 39 cm⁻¹, 5.3 km/s, 4.6 ps, 1.8%; branch 2 at q = (0, 0, 1/7), ×2, 19 cm⁻¹, 3.0 km/s, 11 ps, 1.3%; branch 3 at q = (1/11, 0, 1/7), ×2, 54 cm⁻¹, 5.2 km/s, 4.2 ps, 1.2%; branch 1 at q = (0, 1/9, 0), ×2, 16 cm⁻¹, 2.3 km/s, 13 ps, 1.0%. The modes nearest Γ also stand for the longer waves that the mesh misses, so their shares, and those of the lowest frequencies, depend on the mesh. The four-phonon rates are sampled at random, so the lifetime and share of a mode that is scattered mostly that way can be far off.", "It would be 37% higher without four-phonon scattering, the same with one isotope of each element, and the same by relaxation times, which treat every collision as resisting the flow. Tunnelling between modes gives 33% of it, or 0.50 W/(m K), which is left out of the shares of the heat above. Our own correction for the longest sound waves, which phono3py's mesh samples poorly, gives 9% of the conductivity. In grains of 100 nm, whose walls scatter every phonon, it is 1.39 W/(m K), or 91% as much. That includes 0.50 W/(m K) of tunnelling, which was calculated again with the walls' scattering added to the modes' widths. Of the heat in those grains, tunnelling aside, half is carried below 54 cm⁻¹ and nine tenths below 211, and the lowest three branches carry 67%. With tunnelling, the conductivity within such a grain is 1.46 W/(m K) along a, 1.29 along b and 1.20 along c. Tunnelling isn't calculated again for the mean values without four-phonon scattering and with one isotope of each element, but is held at 0.50 W/(m K).", "By the fitted force constants, the lowest optical mode at Γ is 80 cm⁻¹, with 66% of its kinetic energy on Ag and 21% on O (13% on O3); and the lowest mode of the waves that double the cell, at q = (1/2, 1/2, 0), is 47 cm⁻¹, with 60% of its kinetic energy on Ag, 19% on O and 13% on Cu. A mode can be low because its atoms are heavy, so these shares needn't show which atom is held most loosely.", "At 600 K its phonons are strongly damped. Heat then also shifts their frequencies, which is left out, and can change the value by a third or more.", "A separate calculation of its harmonic spectrum, by frozen waves, found no imaginary mode at its own wavevectors.", "The remaining notes are on the crystal's structure and ground state.", "The crystal's relaxation began in space group C2/m with 12 atoms in the primitive cell, and didn't keep that symmetry.", "Against the structure on which the magnetic orders were first compared, the lowest one's relaxation strains the crystal by up to 7.3% and shifts atoms by up to 0.24 Å.", "Without a U, the gap in r²SCAN of a compound with moments on an open d shell can be several times too narrow."]}, "run_times": {"this_property": ["Drawing of randomly displaced supercells: 5 s on 4 vCPUs (Intel Xeon).", "r²SCAN single point, 32 runs (spin-polarised): from 3.0 min (144 atoms, 12 k-points) to 17 min (240 atoms, 20 k-points) on 16 vCPUs (AMD EPYC), summing to 3.7 h.", "r²SCAN single point, 7 runs (spin-polarised): from 27 min (192 atoms, 12 k-points) to 2.9 h (240 atoms, 12 k-points) on 32 vCPUs, summing to 8.6 h.", "r²SCAN single point (144 atoms, 12 k-points, spin-polarised): 52 min on 16 vCPUs (AMD EPYC).", "PBEsol+U single point, 4 runs (48 atoms, spin-polarised): from 20 s (16 k-points) to 78 s (96 k-points) on 16 vCPUs (AMD EPYC), summing to 2.8 min.", "PBEsol+U search for the lowest filling of the orbitals (48 atoms, 6 k-points, spin-polarised, light settings): 2.2 min on 16 vCPUs (AMD EPYC).", "PBEsol+U relaxation (48 atoms, 32 k-points, spin-polarised, 6 steps): 54 s on 16 vCPUs (AMD EPYC).", "PBEsol+U single point with band energies, 3 runs (48 atoms, 64 k-points, spin-polarised): from 53 s (bands at 15 k-points) to 2.5 min (bands at 131 k-points) on 16 vCPUs (AMD EPYC), summing to 4.6 min.", "PBEsol+U DFPT permittivity and Born charges with their ground state (48 atoms, 64 k-points, further k-points of its own for the field's response, spin-polarised): 5.5 min on 16 vCPUs (AMD EPYC).", "phono3py and FourPhonon, phonon Boltzmann transport with three-phonon scattering and randomly sampled four-phonon processes, after a fit of force constants to given forces (12 atoms, 693 three-phonon q-points): 9.1 min on 16 vCPUs (AMD EPYC).", "Together these used 355 vCPU-hours."]}}